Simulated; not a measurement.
{"conductor": "Cu (fcc)", "boundary": "Σ9 (111)/(-1-15)[1-10] asymmetric tilt boundary", "disorientation_deg": 38.9, "guest": "Ni", "series": ["The resistance that guests add to the Σ9 (111)/(-1-15)[1-10] asymmetric tilt boundary of Cu (fcc)", "The resistance that Ni adds to conductors' grain boundaries"], "method": "Landauer transmission at zero bias between two semi-infinite perfect crystals, from plane-wave PAW DFT in our DFT code, in r²SCAN, PBEsol and LAK (the meta-GGA of Lebeda, Aschebrock and Kümmel), all on one structure. The junction's potential comes from a slab of 474 atoms, with about 15 Å or more of each crystal, k-points that span 38 Å or more, a Gaussian smearing of 0.1 eV and no search for lower electronic states. Each crystal's potential comes from a bulk run of its own. The plane waves fade out smoothly around 480 eV in r²SCAN, 360 eV in PBEsol and 570 eV in LAK. The conductance per area, G, is averaged over the electrons' energies at 300 K, with the atoms at rest, and is summed over 398 inequivalent k-points in r²SCAN, which the program refined. With G₁ and G₂ the perfect crystals' ballistic conductances, the specific resistance is 1/G − (1/G₁ + 1/G₂)/2, a formula that takes the arriving electrons' directions to be randomised. 1 fΩ m² is 10⁻¹⁵ Ω m². Those sizes and methods are of the cell with 1.0 guests per nm². The clean boundary has the same cutoffs, in its own repeat.", "structure_found_by": "The clean boundary is flat, ordered and at 0 K. 11,649 trials on interatomic potentials, ranked by the learned potential PET-MAD, proposed its forms. r²SCAN relaxed the best in a periodic bicrystal, whose boundaries are about 13 Å apart, and this is the lowest that ended soundly, or the simplest that ties with it. It was then set between two perfect crystals at r²SCAN's lattice, which were held at the offset of that bicrystal's grains, and r²SCAN relaxed the 25 Å between them again, in a slab with about 7 Å or more of each. At 1.0 guests per nm², a learned potential proposed the guest's sites, r²SCAN relaxed 16 of them, and the lowest sound one was taken. Each denser cell starts from that site in a smaller repeat, with no new search, so it needn't be the lowest form at its coverage, and whether it would form wasn't calculated. Every cell was relaxed as a bicrystal with guests at one of its two boundaries, whose grains could part and slide, and then between perfect crystals as the clean one was. The guests are an ordered array, and not a random one. The dilute guest had no moment over 0.1 μB, so no cell has spin.", "tests": "On 15 ordered grain boundaries in 11 conductors, 25 Å of each crystal in the slab changed the resistance by at most 0.5%. Relaxing a region about 10 Å thicker around each of those boundaries changed its resistance by at most 2%. As a second code, SIESTA with TBtrans repeated 200 of our smaller ordered boundaries in PBEsol, on the same structures and by the same formula. Of those, 95 had a guest, and 183 were drawn at random. It gave no result on 2 more. Our DFT code's whole resistance differed from SIESTA's by a median 1.3%, and by at most 20%. In seven null tests, in which the guest was the host's own atom in a shaken supercell, the resistance came within 1.5% of the clean boundary's, and our margin for a real change is twice that. Without the refined run, what the guests add in the main method moved by a median 0.2% of the clean boundary's resistance, and by at most 3%, in 51 cells of 19 cases. A null test at copper's coherent twin was then 3.6% off, so without that run the margin is 7% at a boundary that reflects under a tenth.", "lab_check": "We found no usable measurement of what a known amount of an impurity adds to a boundary's resistance. On elemental metals' clean boundaries this method missed its lab check, as in earlier studies, since real polycrystals resisted up to several times as much.", "doubts": ["Some of these results are doubtful; see the notes after them."], "the_dilute_site": {"about": "In r²SCAN, PBEsol and RPBE, on r²SCAN's structures, scaled to each method's lattice, at a fixed length and at 0 K. A negative energy favours the boundary over the guest's lowest site in the bulk. In 20 tests, twice the area moved such an energy by about 0.04 eV on average (3 to 6% of the mean size), and by 0.2 eV at most. The lab check above isn't of these energies.", "sort": "in place of Cu", "distance_from_the_boundary's_plane_A": 2.19, "segregation_energy_eV": {"r²SCAN": 0.0, "PBEsol": 0.0, "RPBE": -0.01}}, "by_coverage": [{"guests_per_nm2": 1.0, "guests'_spacing_along_their_rows_and_between_those_A": [7.6, 13.2], "doubts": ["Some of these results are doubtful; see the notes after them."], "results": {"r²SCAN": {"specific_resistance_fOhm_m2": 0.15, "conductance_per_fOhm_m2": 0.9611, "perfect_crystal's_ballistic_conductance_per_fOhm_m2": {"lower grain": 1.12, "upper grain": 1.13}, "percent_of_channels_reflected": {"lower grain": 13.9, "upper grain": 14.9}, "percent_that_must_reflect_for_want_of_a_channel_at_the_same_wavevector_of_this_cell": {"lower grain": 4.0, "upper grain": 5.0}, "program's_estimate_of_the_k_sum's_error_in_the_conductance_percent": 0.4}, "PBEsol": {"specific_resistance_fOhm_m2": 0.151, "conductance_per_fOhm_m2": 0.9609, "perfect_crystal's_ballistic_conductance_per_fOhm_m2": {"lower grain": 1.11, "upper grain": 1.13}, "percent_of_channels_reflected": {"lower grain": 13.8, "upper grain": 15.1}, "percent_that_must_reflect_for_want_of_a_channel_at_the_same_wavevector_of_this_cell": {"lower grain": 4.0, "upper grain": 5.0}, "program's_estimate_of_the_k_sum's_error_in_the_conductance_percent": 0.4}, "LAK": {"specific_resistance_fOhm_m2": 0.153, "conductance_per_fOhm_m2": 0.9571, "perfect_crystal's_ballistic_conductance_per_fOhm_m2": {"lower grain": 1.12, "upper grain": 1.13}, "percent_of_channels_reflected": {"lower grain": 14.2, "upper grain": 15.0}, "percent_that_must_reflect_for_want_of_a_channel_at_the_same_wavevector_of_this_cell": {"lower grain": 4.0, "upper grain": 5.0}, "program's_estimate_of_the_k_sum's_error_in_the_conductance_percent": 0.4}}, "clean_boundary's_specific_resistance_fOhm_m2": {"r²SCAN": 0.143, "PBEsol": 0.144, "LAK": 0.146}, "added_resistance_fOhm_m2": {"r²SCAN": 0.007, "PBEsol": 0.007, "LAK": 0.007}, "added_as_percent_of_the_clean": {"r²SCAN": 5, "PBEsol": 5, "LAK": 5}, "agreement": "All 3 methods with a value have it raise the resistance, by 5%.", "in_r²SCAN": {"guest's_neighbours_within_1.25_times_its_shortest_bonds_A": {"Cu": [2.4, 2.4, 2.45, 2.45, 2.45, 2.46, 2.46, 2.52, 2.52, 2.53, 2.53]}, "widening_over_the_clean_boundary_A": 0.0, "grains'_slide_from_the_start_A": 0.0, "largest_change_in_a_distance_under_3.5_A_from_the_start_A": 0.0, "guest's_Bader_charge_e": -0.11}, "notes_on_the_results": {"doubts": ["In r²SCAN and PBEsol and LAK this cell or the clean one lacks the second, refined self-consistent run, so their difference is less sure."]}}, {"guests_per_nm2": 3.01, "no_result": "In the relaxation a grain distorted to its middle."}], "the_boundary": {"about": "In r²SCAN, for the clean boundary in the periodic bicrystal. A bond joins atoms within 3.05 Å. An atom is disturbed if its neighbours lie, as a root mean square, over a tenth of the shortest bond from their places in either grain. The grains are distorted even in their middles, so the bicrystal's two boundaries interact. ", "lattice_constants_A": [3.576, 3.576, 3.576], "energy_J_m2": 0.731, "excess_volume_A3_per_A2": 0.14, "repeat's_area_A2": 33.2, "the_boundary's_plane_is": "no mirror or glide plane", "disturbed_atoms_per_nm2": 48.2, "net_bonds_missing_per_nm2": 6.0, "shortest_distances_A": {"bicrystal": {"Cu–Cu": 2.4}, "bulk": {"Cu–Cu": 2.53}}}, "structure_at_1.0_guests_per_nm2": {"guest's_place_among_the_atoms_between_counted_from_0": 126, "repeat_in_the_plane_A": [[7.5851, 0.0, 0.0], [0.0, 13.1378, 0.0]], "lower_crystal": {"fills_the_heights_below_A": -0.333, "vectors_A": [[-2.5284, 0.0, 0.0], [1.2642, -2.1896, 0.0], [1.2642, -0.7299, 2.0644]], "atoms_A": [["Cu", 4.434, 4.745, 4.828]]}, "atoms_between_A": [["Cu", 1.906, 6.202, 0.702], ["Cu", 3.17, 4.016, 0.703], ["Cu", 4.434, 1.831, 0.697], ["Cu", 5.699, 12.778, 0.692], ["Cu", 6.962, 10.586, 0.692], ["Cu", 0.642, 8.393, 0.695], ["Cu", 6.963, 6.202, 0.702], ["Cu", 0.642, 4.016, 0.703], ["Cu", 1.906, 1.831, 0.696], ["Cu", 3.17, 12.778, 0.692], ["Cu", 4.434, 10.586, 0.692], ["Cu", 5.698, 8.394, 0.695], ["Cu", 4.434, 6.202, 0.702], ["Cu", 5.698, 4.016, 0.703], ["Cu", 6.962, 1.831, 0.696], ["Cu", 0.642, 12.778, 0.692], ["Cu", 1.906, 10.586, 0.692], ["Cu", 3.17, 8.394, 0.695], ["Cu", 3.17, 5.476, 2.776], ["Cu", 4.435, 3.295, 2.776], ["Cu", 5.699, 1.111, 2.755], ["Cu", 6.963, 12.056, 2.75], ["Cu", 0.642, 9.862, 2.752], ["Cu", 1.906, 7.668, 2.758], ["Cu", 0.642, 5.476, 2.776], ["Cu", 1.906, 3.295, 2.775], ["Cu", 3.17, 1.111, 2.755], ["Cu", 4.435, 12.056, 2.75], ["Cu", 5.699, 9.863, 2.752], ["Cu", 6.963, 7.668, 2.758], ["Cu", 5.699, 5.476, 2.776], ["Cu", 6.963, 3.295, 2.775], ["Cu", 0.642, 1.11, 2.754], ["Cu", 1.906, 12.056, 2.75], ["Cu", 3.17, 9.863, 2.752], ["Cu", 4.435, 7.669, 2.758], ["Cu", 4.435, 4.749, 4.86], ["Cu", 5.699, 2.57, 4.844], ["Cu", 6.964, 0.39, 4.806], ["Cu", 0.642, 11.329, 4.808], ["Cu", 1.907, 9.135, 4.811], ["Cu", 3.171, 6.941, 4.824], ["Cu", 1.907, 4.748, 4.859], ["Cu", 3.171, 2.57, 4.844], ["Cu", 4.435, 0.389, 4.807], ["Cu", 5.699, 11.329, 4.808], ["Cu", 6.963, 9.135, 4.811], ["Cu", 0.642, 6.942, 4.823], ["Cu", 6.963, 4.748, 4.859], ["Cu", 0.642, 2.57, 4.843], ["Cu", 1.906, 0.39, 4.806], ["Cu", 3.171, 11.329, 4.808], ["Cu", 4.435, 9.135, 4.811], ["Cu", 5.699, 6.941, 4.824], ["Cu", 0.643, 8.412, 6.87], ["Cu", 3.171, 8.412, 6.87], ["Cu", 5.699, 8.412, 6.87], ["Cu", 4.435, 10.597, 6.866], ["Cu", 1.907, 10.597, 6.867], ["Cu", 6.963, 10.597, 6.867], ["Cu", 0.643, 12.806, 6.845], ["Cu", 3.17, 12.806, 6.844], ["Cu", 5.7, 12.806, 6.844], ["Cu", 1.907, 6.219, 6.891], ["Cu", 6.964, 6.219, 6.891], ["Cu", 4.435, 6.219, 6.893], ["Cu", 1.907, 1.85, 6.909], ["Cu", 4.435, 1.85, 6.909], ["Cu", 6.964, 1.85, 6.909], ["Cu", 0.643, 4.013, 6.95], ["Cu", 3.171, 4.013, 6.95], ["Cu", 5.699, 4.013, 6.95], ["Cu", 4.435, 12.087, 8.86], ["Cu", 1.907, 12.088, 8.862], ["Cu", 6.963, 12.088, 8.862], ["Cu", 1.907, 7.711, 8.929], ["Cu", 6.964, 7.711, 8.929], ["Cu", 4.435, 7.711, 8.931], ["Cu", 0.643, 9.863, 8.946], ["Cu", 3.172, 9.863, 8.946], ["Cu", 5.698, 9.863, 8.946], ["Cu", 0.643, 5.495, 8.946], ["Cu", 3.171, 5.495, 8.946], ["Cu", 5.7, 5.495, 8.946], ["Cu", 3.171, 1.134, 8.953], ["Cu", 5.699, 1.134, 8.953], ["Cu", 0.643, 1.134, 8.954], ["Cu", 1.907, 3.261, 9.077], ["Cu", 6.963, 3.261, 9.077], ["Cu", 4.435, 3.261, 9.078], ["Cu", 0.643, 11.388, 10.858], ["Cu", 3.17, 11.389, 10.86], ["Cu", 5.7, 11.389, 10.86], ["Cu", 0.643, 7.048, 10.949], ["Cu", 3.17, 7.048, 10.949], ["Cu", 5.7, 7.048, 10.949], ["Cu", 4.435, 0.431, 10.955], ["Cu", 1.907, 0.43, 10.957], ["Cu", 6.963, 0.43, 10.957], ["Cu", 4.435, 4.763, 10.976], ["Cu", 1.907, 4.761, 10.977], ["Cu", 6.964, 4.761, 10.977], ["Cu", 1.907, 9.275, 11.139], ["Cu", 6.964, 9.275, 11.139], ["Cu", 4.435, 9.277, 11.142], ["Cu", 0.643, 2.615, 11.417], ["Cu", 3.17, 2.616, 11.423], ["Cu", 5.7, 2.616, 11.423], ["Cu", 4.435, 11.871, 12.85], ["Cu", 1.9, 11.873, 12.852], ["Cu", 6.971, 11.873, 12.852], ["Cu", 0.643, 5.55, 12.881], ["Cu", 3.171, 5.553, 12.881], ["Cu", 5.7, 5.553, 12.881], ["Cu", 4.435, 7.744, 13.024], ["Cu", 1.905, 7.746, 13.025], ["Cu", 6.966, 7.746, 13.025], ["Cu", 4.435, 1.225, 13.224], ["Cu", 1.9, 1.215, 13.227], ["Cu", 6.97, 1.215, 13.227], ["Cu", 3.171, 9.88, 13.591], ["Cu", 5.7, 9.88, 13.591], ["Cu", 0.643, 9.89, 13.61], ["Cu", 1.907, 3.606, 13.718], ["Cu", 6.963, 3.606, 13.719], ["Cu", 4.435, 3.61, 13.721], ["Ni", 0.643, 12.725, 14.705], ["Cu", 3.162, 12.727, 14.707], ["Cu", 5.709, 12.727, 14.707], ["Cu", 1.906, 6.091, 14.852], ["Cu", 4.435, 6.091, 14.851], ["Cu", 6.964, 6.091, 14.852], ["Cu", 0.642, 1.969, 15.269], ["Cu", 3.171, 1.986, 15.271], ["Cu", 5.699, 1.986, 15.271], ["Cu", 4.435, 8.508, 15.334], ["Cu", 1.908, 8.508, 15.336], ["Cu", 6.962, 8.508, 15.336], ["Cu", 1.899, 10.918, 15.802], ["Cu", 4.435, 10.91, 15.802], ["Cu", 6.971, 10.918, 15.802], ["Cu", 0.642, 4.313, 15.949], ["Cu", 3.17, 4.32, 15.954], ["Cu", 5.699, 4.32, 15.954], ["Cu", 1.9, 0.27, 16.691], ["Cu", 6.969, 0.27, 16.691], ["Cu", 4.435, 0.274, 16.695], ["Cu", 5.699, 6.851, 16.792], ["Cu", 0.642, 6.851, 16.792], ["Cu", 3.171, 6.851, 16.792], ["Cu", 5.7, 9.291, 17.356], ["Cu", 0.642, 9.291, 17.357], ["Cu", 3.17, 9.291, 17.356], ["Cu", 1.906, 2.673, 17.367], ["Cu", 6.964, 2.673, 17.367], ["Cu", 4.435, 2.674, 17.368], ["Cu", 3.17, 11.676, 17.967], ["Cu", 5.7, 11.676, 17.967], ["Cu", 0.642, 11.675, 17.971], ["Cu", 1.906, 5.099, 18.036], ["Cu", 6.963, 5.099, 18.036], ["Cu", 4.435, 5.1, 18.038], ["Cu", 3.17, 0.978, 18.741], ["Cu", 4.435, 7.587, 18.786], ["Cu", 5.7, 0.978, 18.741], ["Cu", 6.963, 7.586, 18.785], ["Cu", 0.642, 0.978, 18.743], ["Cu", 1.906, 7.586, 18.785], ["Cu", 3.17, 3.415, 19.426], ["Cu", 4.435, 10.011, 19.421], ["Cu", 5.699, 3.415, 19.426], ["Cu", 6.963, 10.009, 19.421], ["Cu", 0.642, 3.416, 19.426], ["Cu", 1.906, 10.009, 19.422], ["Cu", 3.17, 5.855, 20.103], ["Cu", 4.435, 12.415, 20.08], ["Cu", 5.699, 5.855, 20.103], ["Cu", 6.962, 12.414, 20.081], ["Cu", 0.642, 5.854, 20.102], ["Cu", 1.907, 12.414, 20.081], ["Cu", 3.17, 8.306, 20.818], ["Cu", 4.435, 1.717, 20.796], ["Cu", 5.699, 8.306, 20.818], ["Cu", 6.963, 1.716, 20.796], ["Cu", 0.642, 8.305, 20.818], ["Cu", 1.906, 1.716, 20.796], ["Cu", 3.17, 10.731, 21.486], ["Cu", 4.434, 4.156, 21.481], ["Cu", 5.698, 10.731, 21.486], ["Cu", 6.962, 4.156, 21.482], ["Cu", 0.642, 10.731, 21.486], ["Cu", 1.906, 4.156, 21.482], ["Cu", 3.17, 0.018, 22.16], ["Cu", 4.434, 6.591, 22.169], ["Cu", 5.699, 0.018, 22.16], ["Cu", 6.963, 6.59, 22.17], ["Cu", 0.642, 0.018, 22.161], ["Cu", 1.906, 6.59, 22.17], ["Cu", 3.17, 2.454, 22.856], ["Cu", 4.434, 9.029, 22.867], ["Cu", 5.699, 2.454, 22.856], ["Cu", 6.963, 9.029, 22.867], ["Cu", 0.642, 2.454, 22.856], ["Cu", 1.906, 9.029, 22.867], ["Cu", 3.17, 4.89, 23.542], ["Cu", 4.434, 11.463, 23.545], ["Cu", 5.698, 4.89, 23.542], ["Cu", 6.963, 11.463, 23.545], ["Cu", 0.642, 4.89, 23.542], ["Cu", 1.906, 11.463, 23.545], ["Cu", 3.17, 7.323, 24.235], ["Cu", 4.434, 0.755, 24.231], ["Cu", 5.699, 7.323, 24.235], ["Cu", 6.963, 0.755, 24.231], ["Cu", 0.642, 7.324, 24.235], ["Cu", 1.906, 0.755, 24.231]], "upper_crystal": {"fills_the_heights_above_A": 24.575, "vectors_A": [[2.5284, 0.0, 0.0], [1.2642, 6.5689, 0.0], [0.0, 2.4329, 0.6881]], "atoms_A": [["Cu", 3.17, 14.139, 18.726]]}}, "notes_on_the_results": {"doubts": ["A lower candidate was set aside, since its grains had distorted to their middles or its relaxation hadn't ended.", "In r²SCAN the guest hardly binds to this boundary, if at all, so it wouldn't gather there. Its site lies 2.2 Å from the plane."]}, "run_times": ["r²SCAN relaxation between two leads, in our DFT code (110 atoms): 19 s on one H200.", "r²SCAN relaxation of a bicrystal and its third vector, in our DFT code, 2 runs (216 atoms): 72 to 276 s each on 32 vCPUs (AMD EPYC, Intel Xeon).", "r²SCAN relaxation between two leads, in our DFT code, in which at least one calculation stopped for want of memory: 1,041 s on 32 vCPUs (AMD EPYC 9755).", "r²SCAN relaxation between two leads, in our DFT code (330 atoms): 60 s on one H100.", "r²SCAN transmission in our DFT code (474 atoms): 838 s on one H100.", "PBEsol transmission in our DFT code, 2 runs (158 to 474 atoms): 118 to 729 s each on one H100.", "LAK transmission in our DFT code, 2 runs (158 to 474 atoms): 155 to 1,743 s each on one H100.", "r²SCAN transmission in our DFT code (158 atoms): 1,174 s on 32 vCPUs (AMD EPYC).", "r²SCAN relaxation of a bicrystal and its third vector, in our DFT code, 2 runs (72 atoms): 93 to 320 s each on 16 vCPUs (Intel Xeon 6975P-C)."]}